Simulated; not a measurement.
{"formula": "LaZnFe2O6", "space_group": "Pm", "property": "refractive index and optical absorption", "method": {"name": "r²SCAN+U by independent particles, moved to HSE06's gap, without excitons, local fields, phonons or spin–orbit coupling", "program": "dft", "known_error": "We have no test on magnets, and in our tests on 54 other crystals with direct gaps over 1.2 eV, it missed the refractive index measured below the gap by 3% on average."}, "notes": ["HSE06 can hold up moments and open a false gap in a compound that is really a metal, as many with one d electron or a mixed valence are.", "The onsets share the error of HSE06's gap. In our tests on 44 magnetic insulators of 3d metals, HSE06 missed the measured gap, mostly an edge of absorption, by 0.7 eV on average, and was usually too wide.", "The remaining notes are on the crystal's structure and ground state.", "In our tests on oxides, the gap in r²SCAN with a U missed measured ones by 0.5 eV on average, and was about as often too wide as too narrow.", "r²SCAN+U can choose the wrong magnetic order, or give one to a crystal that really has none."], "caution": "Some of these results are doubtful; see the notes after them.", "values": {"refractive_index_at_long_wavelengths": 3.17, "electronic_permittivity": 10.1, "refractive_index_at_589_nm": 2.21, "refractive_index_at_589_nm_by_polarisation": {"at 45° from c": 1.63, "at 42° from a": 2.51, "along b": 2.54}, "birefringence_at_long_wavelengths": 1.568, "birefringence_at_589_nm": 0.914, "abbe_number": null, "onset_of_direct_absorption_at_1_per_μm_eV": 1.23, "onset_above_band_gap_eV": 0.32, "onset_of_direct_absorption_at_10_per_μm_eV": 1.23, "direct_absorption_at_589_nm_per_μm": 20, "efficiency_of_an_ideal_solar_cell_0.5_μm_thick_by_direct_absorption_percent": 21.8}, "structure": {"cell": {"a": 5.275, "b": 7.667, "c": 5.566, "beta": 93.4}, "sites": [["La", "1a", 0, 0, 0], ["La", "1b", 0.4925, 0.5, 0.4787], ["Zn", "1a", 0.4994, 0, 0.406], ["Zn", "1b", 0.9833, 0.5, 0.9103], ["Fe", "2c", 0.4912, 0.2558, 0.9989], ["Fe", "2c", 0.9888, 0.2455, 0.5013], ["O", "1a", 0.561, 0, 0.03], ["O", "1a", 0.8569, 0, 0.518], ["O", "1b", 0.0531, 0.5, 0.5311], ["O", "1b", 0.3457, 0.5, 0.0271], ["O", "2c", 0.24, 0.207, 0.7706], ["O", "2c", 0.2679, 0.1949, 0.2913], ["O", "2c", 0.7433, 0.3077, 0.7717], ["O", "2c", 0.7512, 0.2998, 0.2339]], "relaxed_in": "r²SCAN+U (U = 2.5 eV on Fe)", "starting_structure": "a calculated one from the Alexandria database"}, "ground_state": {"method": "r²SCAN+U", "program": "dft", "energy_above_hull_meV_per_atom": 122, "magnetic_order": "antiferromagnetic"}, "notes_on_the_results": {"notes": ["Every transition is moved up by 0.68 eV, which makes the least direct gap 1.23 eV, as in HSE06. The band gap in HSE06 is 0.91 eV, and without phonons nothing is absorbed between the two.", "The transition across r²SCAN+U's least direct gap is allowed: its Kane energy 2|p|²/m is 1.04 eV, as a mean over polarisations.", "The polarisations' onsets lie close together: their spread, from where one reaches 1 per μm to where all do, is 0.06 eV.", "Up to 8 eV, the mean ε₂, smoothed by 0.1 eV, has peaks of 20 at 1.3 eV and 6.4 at 4.5 eV.", "Light of 589 nm lies above the direct gap, so the index there is the real part of a complex one, which we haven't tested and which can change fast with the wavelength. The mean index rises by 0.0805 from 656 to 486 nm, for an Abbe number of 15.1, which doesn't count, since the crystal absorbs at or near those wavelengths.", "Sunlight (AM1.5G) offers 52.1 mA/cm² above the band gap of 0.91 eV, of which a film 500 nm thick on a mirror, with no reflection at its front, absorbs 38.6 by direct transitions. With only the radiative loss of a perfect absorber with that gap, a film's efficiency would be 21.8%. With so indirect a gap a real film also absorbs with a phonon's help, as silicon does, and could be far more efficient. That is as uncertain as the absorption near the edge.", "The shift exceeds the gap that it corrects, so the strength of the absorption near the edge is uncertain. Where that absorption is strong, the index is uncertain too, even at long wavelengths. In a magnet one shift for all transitions is crude, and those within an ion's own shell, which colour many such crystals, are missing. r²SCAN+U misplaces the f levels of La, so the transitions from or to them are unreliable.", "The remaining notes are on the crystal's structure and ground state.", "The crystal's relaxation began in space group Pmn2_1 with 20 atoms in the primitive cell, and didn't keep that symmetry.", "Against the structure on which the magnetic orders were first compared, the lowest one's relaxation strains the crystal by up to 3.1% and shifts atoms by up to 0.52 Å."]}, "run_times": {"this_property": ["HSE06 single point with band energies, 2 runs (40 atoms, 3×3×3 k-mesh, bands at 8 k-points, spin-polarised): 3.7 to 5.3 min each on 32 vCPUs (Intel Xeon).", "PBEsol+U single point, 6 runs (40 atoms, 8 k-points, spin-polarised): 20 to 26 s each on 4 vCPUs (Intel Xeon), summing to 2.5 min.", "PBEsol+U search for the lowest filling of the orbitals (40 atoms, 8 k-points, spin-polarised, light settings): 66 s on 4 vCPUs (Intel Xeon).", "r²SCAN+U single point with independent-particle optics (40 atoms, 90 k-points, 374 bands, k·p interpolation between the k-points, spin-polarised): 8.7 min on 16 vCPUs (Intel Xeon).", "r²SCAN+U single point with independent-particle optics (40 atoms, 90 k-points, 1 k-point for the optics, 137 empty bands, spin-polarised): 2.9 min on 16 vCPUs (Intel Xeon).", "Together these used 8.1 vCPU-hours."]}}